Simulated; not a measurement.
{"formula": "CuSbS2", "space_group": "Pnma", "property": "the optical frequencies, with the atoms that move in each", "method": {"name": "lattice dynamics at Γ, starting from the crystal as relaxed in OFR2", "program": "VASP 6.6.1", "run_in": "OFR2", "as_run": ["VASP calculated the vibrations at Γ from displacements in OFR2, for the relaxed crystal."], "in_general": "The harmonic frequencies at the zone centre of the primitive cell are calculated in the ground state's own method and magnetic order, for a metal or an insulator. They leave out the longitudinal shift, anharmonicity and the rest of the zone, so they can't show that a crystal is stable. Against 15 or more crystals' measurements, r²SCAN's and HSE06's highest frequency was typically 2 or 3% off, more if soft. Our DFT code gives the force constants, or VASP the forces on displaced atoms, from which our own scripts take them. The scripts impose the crystal's symmetry and the acoustic sum rule, and find the modes."}, "notes": ["VASP calculated the vibrations at Γ from displacements in OFR2, for the relaxed crystal."], "structure": {"cell": {"a": 6.041, "b": 3.772, "c": 14.3}, "sites": [["Cu", "4c", 0.2475, 0.25, 0.1721], ["Sb", "4c", 0.2748, 0.25, 0.938], ["S", "4c", 0.1225, 0.25, 0.3222], ["S", "4c", 0.3765, 0.25, 0.5974]], "relaxed_in": "OFR2", "starting_structure": "a measured one from the Crystallography Open Database"}, "values": {"lowest_optical_vibration_at_Γ_in_cm⁻¹": 31, "highest_vibration_at_Γ_without_the_longitudinal_shift_in_cm⁻¹": 340}, "notes_on_the_results": {"notes": ["Optical vibrations at Γ in cm⁻¹, each with the element that has the largest share of its kinetic energy: 31 (80% Sb), 34 (82% Sb), 40 (86% Sb), 44 (63% Sb), 51 (49% Cu), 59 (46% Cu), 60 (67% Sb), 63 (72% Cu), 65 (77% Cu), 70 (76% Cu), 70 (55% Sb), 77 (41% Cu), 88 (55% Cu), 102 (61% Sb), 108 (69% Sb), 128 (62% Cu), 131 (66% Cu), 133 (70% Cu), 143 (77% Cu), 146 (39% Cu), 150 (61% Cu), 170 (59% S), 173 (94% S), 173 (76% S), 184 (79% S), 201 (75% S), 207 (88% S), 208 (87% S), 227 (90% S), 245 (79% S), 253 (76% S), 254 (86% S), 257 (79% S), 262 (82% S), 263 (81% S), 279 (85% S), 284 (84% S), 307 (88% S), 314 (88% S), 314 (88% S), 321 (88% S), 321 (90% S), 327 (93% S), 332 (91% S), 340 (88% S). In a polar crystal these are the transverse frequencies.", "Each element's frequency in cm⁻¹, if one of its atoms moved in every primitive cell, all in step, with the other atoms held, as a root mean square over sites and directions: Cu 136, Sb 124 and S 247. That leaves out the forces between an atom and its own copies, the nearest 3.8 Å away, so an atom that moved alone could be far faster. The root mean square of all the frequencies at Γ, with the three acoustic ones as zero, is 197 cm⁻¹."]}, "run_times": {"this_calculation": ["VASP, OFR2 forces in one displaced cell for Γ phonons, 32 runs (16 atoms): from 3.1 min (80 k-points) to 32 min (264 k-points) on 16 vCPUs, summing to 6.4 h."]}}